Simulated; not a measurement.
{"formula": "Ag2In2GeS6", "space_group": "Cc", "property": "elastic stiffness", "method": {"name": "r²SCAN, from the stresses under strains of about 1% with the atoms relaxed, at 0 K", "program": "dft", "known_error": "In our tests of r²SCAN on semiconductors and insulators without moments, the bulk modulus was typically 6% from the measured one (167 crystals), and the shear modulus 4%, mostly too high (57)."}, "notes": ["The constants are the independent ones, in Voigt's notation, with x along a and y in the plane of a and b.", "The first three moduli are a polycrystal's, as Hill's means of Reuss's and Voigt's bounds, and they give the sound speeds and the Debye temperature. The hydrostatic bulk modulus is a single crystal's, in the limit of zero pressure. The minimum conductivity is Cahill's estimate of what vibrations alone would carry in the same solid fully disordered, at high temperature, and isn't the crystal's.", "An elastically stable crystal can still have unstable vibrations.", "The remaining notes are on the crystal's structure and ground state.", "r²SCAN puts Cu's and Ag's filled d levels too high, so such a compound's gap is typically 0.6 to 1.1 eV too narrow, and can close."], "caution": "The crystal's structure or ground state is in some doubt; see the notes after the results.", "values": {"bulk_modulus_GPa": 36.7, "shear_modulus_GPa": 17.3, "young_modulus_GPa": 44.8, "poisson_ratio": 0.3, "elastically_stable": true, "elastic_constants_GPa": {"C11": 67.1, "C12": 28.9, "C13": 20.4, "C22": 52.4, "C23": 25.7, "C33": 62.5, "C44": 16.8, "C55": 19.1, "C66": 17.4, "C15": -3.6, "C25": -0.2, "C35": -2.6, "C46": -4.1}, "density_g_per_cm3": 4.54, "hydrostatic_bulk_modulus_GPa": 36.6, "bulk_modulus_bounds_GPa": [36.6, 36.9], "shear_modulus_bounds_GPa": [16.7, 17.8], "universal_anisotropy_index": 0.32, "bulk_over_shear_modulus": 2.13, "young_moduli_along_x_y_z_GPa": [49.9, 34.7, 48.9], "linear_compressibilities_along_x_y_z_per_TPa": [7.82, 10.2, 9.38], "longitudinal_sound_speed_km_per_s": 3.63, "transverse_sound_speed_km_per_s": 1.95, "mean_sound_speed_km_per_s": 2.18, "debye_temperature_K": 226, "minimum_lattice_thermal_conductivity_W_per_m_K": 0.51}, "measured": ["Measured: density 4.6604 g/cm³ (monoclinic, calculated from X-ray cell, X-ray diffraction).", "Measured: density 4.653 g/cm³ (monoclinic, calculated from X-ray cell)."], "structure": {"cell": {"a": 12.338, "b": 7.255, "c": 12.313, "beta": 109.51}, "sites": [["Ag", "4a", 0, 0.0888, 0], ["Ag", "4a", 0.1991, 0.2845, 0.6499], ["In", "4a", 0.0192, 0.4062, 0.3017], ["In", "4a", 0.3398, 0.0652, 0.9984], ["Ge", "4a", 0.2724, 0.235, 0.2431], ["S", "4a", 0.0085, 0.2613, 0.4812], ["S", "4a", 0.1985, 0.0065, 0.8007], ["S", "4a", 0.2005, 0.2579, 0.0542], ["S", "4a", 0.2207, 0.4841, 0.3175], ["S", "4a", 0.3929, 0.2243, 0.6142], ["S", "4a", 0.4608, 0.2405, 0.2961]], "relaxed_in": "r²SCAN", "starting_structure": "a calculated one from the Materials Project"}, "ground_state": {"method": "r²SCAN", "program": "dft", "energy_above_hull_meV_per_atom": 0, "magnetic_order": "none"}, "notes_on_the_results": {"notes": ["The remaining notes are on the crystal's structure and ground state.", "Learned potentials relaxed some other structures of this formula and put them higher, and DFT didn't calculate them, so one may still be lower."]}, "run_times": {"this_property": ["r²SCAN relaxation in a fixed cell for the elastic constants, 9 runs (22 atoms, 32 k-points): from 36 s (6 steps) to 64 s (5 steps) on 16 vCPUs (AMD EPYC), summing to 6.8 min."]}}